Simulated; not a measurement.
{"title": "Next cycle's ligand exchange, on α-cristobalite SiO₂(101) with 4.9 single silanols per nm²: first ZnMe₂ binds at O–H and loses Me as CH₄; then H₂O replaces the grafted group's Me with OH, releasing CH₄; and in this step InMe₃ binds at the grafted group's O–H and loses Me as CH₄", "sort": "next cycle's ligand exchange", "process": "Steps of this sort occur in a precursor's half-cycle of atomic layer deposition. These molecules and this surface are one of many combinations that were calculated for comparison, and need not be a working process.", "equation": "Zn–O–H* + InMe₃ → Zn–O–InMe₂* + CH₄", "notation": "A star marks what is bound to the surface. The atoms before a grafted atom count the surface's hydrogens that its ligands have taken, and it may be bonded to more. Me is methyl.", "surface": "α-cristobalite SiO₂(101) with 4.9 single silanols per nm², carrying the product of O–H* + ZnMe₂ → O–ZnMe* + CH₄, and then of O–ZnMe* + H₂O → O–Zn(OH)* + CH₄. Its Zn atom is bonded to one O and one OH of the face's own", "molecules": ["ZnMe₂, dimethylzinc", "H₂O, water", "InMe₃, trimethylindium (TMIn)", "CH₄, methane"], "series": [{"series": "on α-cristobalite SiO₂(101) with 4.9 single silanols per nm²: first ZnMe₂ binds at O–H and loses Me as CH₄; then H₂O replaces the grafted group's Me with OH, releasing CH₄; and in this step MMe₃ binds at the grafted group's O–H and loses Me as CH₄", "what_changes": "the central atom M", "here": "In"}, {"series": "on α-cristobalite SiO₂(101) with 4.9 single silanols per nm², at a grafted M–OH: InMe₃ binds at O–H and loses Me as CH₄", "what_changes": "the hydroxide or amide that is grafted beneath", "here": "Zn(OH)"}], "method": {"slab": "The slab was cut from the bulk crystal, with two sheets of tetrahedra. Its lowest layers are held at the bulk's places, and their cut bonds are capped with H. Its top was annealed with the learned potential PET-MAD-S 1.6, and r²SCAN+rVV10 then chose among several forms. The cell has r²SCAN+rVV10's own lattice constants. For this record DFT relaxed all but the 40 held atoms of the slab's 114 (ZnSi₃₂H₁₆O₆₅), in a periodic cell of 12.86 by 12.86 Å at 99° (1.63 nm²) that is 27.5 Å high. Any DFT that went into making the slab beforehand, as for its lattice constants, was done in our DFT code, another plane-wave PAW code.", "dft": "Plane-wave PAW DFT in VASP 6.6.1, with a cutoff of 500 eV, the Γ point alone, Gaussian smearing of 0.01 eV and a dipole correction. Each gas is one molecule in a box, at the same cutoff. The PAW datasets are VASP's C_GW_new, H_GW, In_d, O_GW_new, Si and Zn_GW, whose projectors are applied in real space on slabs. Structures were converged on r²SCAN+rVV10's own forces, to 0.03 eV/Å unless a doubt says otherwise, by our optimiser, in which a learned potential only chooses the next point. Each energy is then a single point from a fresh start, with its total moment held at a whole number. Where a closed shell on a slab had orbitals that polarise easily, or a narrow gap, a start with opposed moments was tried too, and a triplet if that won, if the gap was narrow or, in r²SCAN+rVV10, if one atom had filled and empty levels close together. A molecule with a small gap was tried at other total moments. Other methods began from r²SCAN+rVV10's moments, and on a slab kept an open shell's total. The lowest state is given, and that search can miss a lower one. The values in HSE06-D3(BJ), rev-vdW-DF2 and RPBE are such single points on r²SCAN+rVV10's structures, and not those methods' own minima or saddles. RPBE has no dispersion term, so can put a state that dispersion binds, as it does a large adsorbed molecule, far too high. Short launches in RPBE start each run, seed its spins, and print the charges of r²SCAN+rVV10's orbitals, which they then hold still. Their energies and forces, of which VASP can warn, aren't used.", "search": "Paths were searched with the potential PET-MAD (PET-MAD-S 1.6, learned from r²SCAN without spin), with D3(BJ) added. From 2 choices of reacting atoms it relaxed 254 poses with the bonds half made, tried to climb from 33 of them to saddles, and drove the bonds from 20 other starts, and found 43 paths, repeats included. A second learned potential made 153 further searches for saddles and relaxed 200 poses of the adsorbed gas. The path that is given began as the second potential's proposal. 7 of the lowest paths were then tried in DFT. The record gives one that runs downhill from the gas if there is one, and otherwise the lowest, preferring those without side reactions. Each saddle has a negative curvature in DFT, and was followed down on both sides. A lower path, or another reaction altogether, may exist. Any barrier between the gas and the path's start wasn't searched for in DFT.", "clusters": "A value “on a cluster” is the slab's in HSE06-D3(BJ), plus the named method's less HSE06-D3(BJ)'s on C3H23InO5Si3Zn, which is cut from each structure around the reacting atoms, with H on its 10 cut bonds. A gas is its own cluster. Those runs are PySCF's, all-electron and scalar-relativistic (X2C), with density fitting and no counterpoise correction. The functionals are in x2c-TZVPPall with added diffuse functions, and the VV10 and rVV10 terms are evaluated on densities that were converged without them. Whatever the cluster leaves out, such as most of a molecule's binding by dispersion, stays the hybrid's. As a test of the cut, the change from r²SCAN+rVV10 to HSE06-D3(BJ) in the reaction energy differs by 0.04 eV between cluster and slab, or 2% of that value. In six other cases, ωB97M-V's values on a cluster lay a mean 0.07 eV (6%) from its values on the whole slab in our DFT code, mostly binding more, and 0.19 eV (25%) for one adsorption.", "zero_point_terms": "They are harmonic, from the vibrations of 18 atoms at and around the reacting bonds, with all the others held. Each is for r²SCAN+rVV10's own states, and needn't suit a method whose value is between others. DFT's are from central differences of 0.03 Å, which soften the turning of an X–H, so that a free H₂'s or HF's reads up to about 200i cm⁻¹. "}, "known_errors": ["This sort of step missed our check against measurements. Against 4 measured apparent activation energies, of silanes with silica's OH and of water with Al–CH₃, with zero-point terms added, r²SCAN+rVV10 was off by 0.27 eV on average (31% of their mean size), and too low in 2. On the same structures the error was 0.26 eV (30%) in HSE06-D3(BJ), 0.28 eV (33%) in rev-vdW-DF2, 0.48 eV (56%) in RPBE. Of 5 differences over 0.3 eV between those cases, r²SCAN+rVV10 had the right sign in 3, and was off by 0.45 eV (55%) on average. One reference was measured in supercritical CO₂, and one is our slope through two measured rates. No barrier of a metal precursor, or on a nitride, was checked. As a rough test of energies, one molecule's ligand exchanges in r²SCAN+rVV10 released this share of a whole cycle's measured heat, which includes the film's condensation: 72% for Al₂O₃. These checks, and any counts of repeated searches, are from calculations in our DFT code, another code. On our DFT code's structures for 81 cases, VASP's barriers and energies differed from that code's by a mean 0.016 eV in r²SCAN+rVV10 (1.4% of their mean size), by 0.009 eV or less in HSE06-D3(BJ) and RPBE (under 1%), and by 0.031 eV in rev-vdW-DF2 (3%). In the 38 quickest of 64 cases that were repeated whole, r²SCAN+rVV10's values differed by a median 0.013 eV (1%). But three of those searches ended with another path or site, and had values up to fourfold, or 1.5 eV, apart.", "In 97 random steps of this kind, searched with one potential, a second search with twice the tries found a path more than 0.1 eV lower, or one with no barrier, in 16, where barriers averaged 0.9 eV. Three slower ones hadn't ended, and neither search can find a mechanism that wasn't among its routes.", "In our DFT code, a finer k-mesh moved barriers and reaction energies by under 0.01 eV on average (under 1%), and by 0.17 eV at most.", "Energies are electronic ones, extrapolated to no smearing, with no zero-point, thermal or entropy terms and no spin–orbit coupling. They hold for this slab and coverage, and the slab's size wasn't varied for this case."], "doubts": ["Some of these results are doubtful; see the notes after them."], "reacting_bonds": {"site_and_mechanism": "at an OH bonded to one Zn, with that group's own hydrogen", "bonds_to_form": ["H114–C120", "In115–O113"], "bonds_to_break": ["O113–H114", "In115–C120"]}, "outcome": "One saddle was found on the path.", "values": [{"quantity": "barrier", "definition": "The energy of the saddle less that of the adsorbed complex. The path itself starts 0.31 eV above the latter, and no barrier between those two was calculated.", "eV": {"r²SCAN+rVV10": 0.91, "HSE06-D3(BJ)": 0.99, "rev-vdW-DF2": 0.77, "RPBE": 1.05, "ωB97M-V on a cluster": null}, "agreement": "The slab's 3 methods with dispersion span 0.22 eV, or 24% of r²SCAN+rVV10's value.", "zero_point_term_to_add_eV": {"r²SCAN+rVV10": -0.13}}, {"quantity": "saddle's energy from the gas", "definition": "The energy of the saddle less that of the reactants apart. It's negative where the saddle lies below the gas's level.", "eV": {"r²SCAN+rVV10": -0.2, "HSE06-D3(BJ)": -0.1, "rev-vdW-DF2": -0.08, "RPBE": 0.88, "ωB97M-V on a cluster": 0.06}, "agreement": "The slab's 3 methods with dispersion agree on the sign, and span 0.12 eV, or 60% of r²SCAN+rVV10's value. RPBE, without dispersion, has the opposite sign to r²SCAN+rVV10. ωB97M-V on a cluster has the opposite sign to r²SCAN+rVV10.", "zero_point_term_to_add_eV": {"r²SCAN+rVV10": -0.08}}, {"quantity": "reverse barrier", "definition": "The energy of the saddle less that of the path's end.", "eV": {"r²SCAN+rVV10": 1.65, "HSE06-D3(BJ)": 1.61, "rev-vdW-DF2": 1.63, "RPBE": 1.54, "ωB97M-V on a cluster": 1.71}, "agreement": "The slab's 3 methods with dispersion span 0.04 eV, or 2% of r²SCAN+rVV10's value.", "zero_point_term_to_add_eV": {"r²SCAN+rVV10": -0.16}}, {"quantity": "adsorption energy", "definition": "The energy of the adsorbed complex less that of the reactants apart. It's negative where the gas binds, before it reacts. Only places near the reacting sites were searched.", "eV": {"r²SCAN+rVV10": -1.12, "HSE06-D3(BJ)": -1.09, "rev-vdW-DF2": -0.85, "RPBE": -0.18, "ωB97M-V on a cluster": null}, "agreement": "The slab's 3 methods with dispersion agree on the sign, and span 0.27 eV, or 24% of r²SCAN+rVV10's value. RPBE, without dispersion, has the same sign as r²SCAN+rVV10.", "zero_point_term_to_add_eV": {"r²SCAN+rVV10": 0.05}}, {"quantity": "reaction energy", "definition": "The energy of the products apart less that of the reactants apart. It's negative where the step releases energy. The surface after was relaxed from this path's end, and may not be in its lowest form.", "eV": {"r²SCAN+rVV10": -1.72, "HSE06-D3(BJ)": -1.59, "rev-vdW-DF2": -1.62, "RPBE": -0.73, "ωB97M-V on a cluster": -1.53}, "agreement": "The slab's 3 methods with dispersion agree on the sign, and span 0.13 eV, or 8% of r²SCAN+rVV10's value. RPBE, without dispersion, has the same sign as r²SCAN+rVV10.", "zero_point_term_to_add_eV": {"r²SCAN+rVV10": 0.04}}, {"quantity": "reaction energy to the lowest product found", "definition": "The same equation's energy, to the lowest product of a separate search over sites and conformers, which a learned potential proposed and DFT relaxed. No path to that product was calculated. This case's series take this value. Its route or site, before it relaxed: at an OH on Zn, with the proton of a neighbour, an OH bonded to one Si, with the protons on and beside the graft free to move. In it O104 is bonded to H108 and Si81; O105 is bonded to Si82, Zn112 and In115; H108 is bonded to O104; O113 is bonded to H114, Zn112 and In115; H114 is bonded to O113; In115 is bonded to C116, C124, O113 and O105.", "eV": {"r²SCAN+rVV10": -2.45, "HSE06-D3(BJ)": -2.36, "rev-vdW-DF2": -2.22, "RPBE": -1.74}, "agreement": "The slab's 3 methods with dispersion agree on the sign, and span 0.23 eV, or 9% of r²SCAN+rVV10's value. RPBE, without dispersion, has the same sign as r²SCAN+rVV10."}, {"quantity": "reaction energy before anything leaves", "definition": "The energy of the path's end less that of the reactants apart.", "eV": {"r²SCAN+rVV10": -1.85, "HSE06-D3(BJ)": -1.71, "rev-vdW-DF2": -1.71, "RPBE": -0.66, "ωB97M-V on a cluster": -1.65}, "agreement": "The slab's 3 methods with dispersion agree on the sign, and span 0.14 eV, or 8% of r²SCAN+rVV10's value. RPBE, without dispersion, has the same sign as r²SCAN+rVV10.", "zero_point_term_to_add_eV": {"r²SCAN+rVV10": 0.07}}, {"quantity": "desorption energy of what leaves", "definition": "The energy of the products apart less that of the path's end. It includes the surface's relaxation afterwards, and no barrier to it was searched for.", "eV": {"r²SCAN+rVV10": 0.13, "HSE06-D3(BJ)": 0.12, "rev-vdW-DF2": 0.09, "RPBE": -0.07, "ωB97M-V on a cluster": 0.12}, "agreement": "The slab's 3 methods with dispersion agree on the sign, and span 0.04 eV, or 31% of r²SCAN+rVV10's value. RPBE, without dispersion, has the opposite sign to r²SCAN+rVV10.", "zero_point_term_to_add_eV": {"r²SCAN+rVV10": -0.03}}], "rate_constants": {"about": "log₁₀ of rates in s⁻¹ over one saddle at one site, by harmonic transition-state theory. Each takes its method's energies, and r²SCAN+rVV10's quantum vibrations of the atoms that the zero-point terms cover, with those under 50 cm⁻¹ raised to that. The spread is that of the methods with dispersion. It isn't the whole error, since tunnelling, other paths, anharmonic motion and the other atoms' entropy are left out. None is given where a barrier is too low for the theory, or from a molecule that the method binds by under 3kT. They haven't been checked against measurements, and aren't rates of growth or etching.", "tables": [{"of": "From the gas over the saddle. It's for a free site and an ideal gas at 1 Torr, and holds while adsorbed molecules mostly desorb again. None is given where they would mostly fill the site.", "rates": [{"celsius": 100, "log10_per_second": {"r²SCAN+rVV10": null, "HSE06-D3(BJ)": null, "rev-vdW-DF2": 2.6, "RPBE": -10.4, "ωB97M-V on a cluster": null}}, {"celsius": 200, "log10_per_second": {"r²SCAN+rVV10": 3.5, "HSE06-D3(BJ)": 2.4, "rev-vdW-DF2": 2.2, "RPBE": -8.0, "ωB97M-V on a cluster": 0.7}, "spread_in_decades": 2.8}, {"celsius": 300, "log10_per_second": {"r²SCAN+rVV10": 3.0, "HSE06-D3(BJ)": 2.1, "rev-vdW-DF2": 2.0, "RPBE": -6.5, "ωB97M-V on a cluster": 0.7}, "spread_in_decades": 2.3}, {"celsius": 400, "log10_per_second": {"r²SCAN+rVV10": 2.7, "HSE06-D3(BJ)": 1.9, "rev-vdW-DF2": 1.8, "RPBE": -5.4, "ωB97M-V on a cluster": 0.7}, "spread_in_decades": 2.0}]}, {"of": "From the adsorbed complex over the saddle. The molecule can desorb instead, so this doesn't rank gases by how readily they react.", "rates": [{"celsius": 100, "log10_per_second": {"r²SCAN+rVV10": 2.2, "HSE06-D3(BJ)": 1.2, "rev-vdW-DF2": 4.2, "RPBE": 0.3}, "spread_in_decades": 3.0}, {"celsius": 200, "log10_per_second": {"r²SCAN+rVV10": 4.4, "HSE06-D3(BJ)": 3.6, "rev-vdW-DF2": 6.0, "RPBE": 2.9}, "spread_in_decades": 2.4}, {"celsius": 300, "log10_per_second": {"r²SCAN+rVV10": 5.8, "HSE06-D3(BJ)": 5.2, "rev-vdW-DF2": 7.2, "RPBE": null}, "spread_in_decades": 2.0}, {"celsius": 400, "log10_per_second": {"r²SCAN+rVV10": 6.9, "HSE06-D3(BJ)": 6.3, "rev-vdW-DF2": 8.0, "RPBE": null}, "spread_in_decades": 1.7}]}, {"of": "Backwards from the path's end over the saddle. The molecule can desorb instead, so this doesn't rank gases by how readily they react.", "rates": [{"celsius": 100, "log10_per_second": {"r²SCAN+rVV10": -8.6, "HSE06-D3(BJ)": null, "rev-vdW-DF2": null, "RPBE": null, "ωB97M-V on a cluster": null}}]}]}, "notes": ["In the search for the lowest product the protons around the graft could move. So its bridging O usually keeps an H, with a neighbouring group having lost one instead, and the graft can gain a further bond to the surface. The equation shows neither.", "ωB97M-V on a cluster gave no energy for the adsorbed complex. Its cluster would reach round the periodic cell.", "HSE06-D3(BJ)'s exact exchange is on VASP's coarser grid (PRECFOCK = Fast). "], "states": {"about": "All of these are r²SCAN+rVV10's, unless a key names another method. An atom's number is its place in the cell, and a bonded neighbour is any atom within about 1.3 times the sum of the covalent radii, which at a saddle can be a mere contact. Energies count from the surface before the step, with any arriving gas far away. An imaginary wavenumber is from DFT's curvature along a direction that the optimiser's model gave, so its size is roughly a lower limit. Stiff vibrations are the harmonic ones above 1300 cm⁻¹, of the atoms around the reacting bonds alone. A slab's gap and edges are those of the whole thin slab at its k-points, surface states and underside included, so they aren't the material's own. Where a molecule has no bound empty level, its LUMO is a state of its box. The dipole is the whole cell's, and is positive where its positive end is on top. Bader's charges are from VASP's smooth valence density, in basins that critic2 found, and in tests lay up to 0.23 e from those of our DFT code (about 6% of Si's, and 10% of H's). ", "in_order": [{"state": "the surface before the step", "is": "a minimum", "lengths_Å": {"O113–H114": 0.96}, "stiff_vibrations_per_cm": [3692, 3832], "bonded_neighbours_Å": {"O113": "H114 0.96, Zn112 1.81", "H114": "O113 0.96"}, "bader_charges_e": {"O113": -1.28, "H114": 0.66}, "gap_eV": {"r²SCAN+rVV10": 5.6, "HSE06-D3(BJ)": 6.74}, "band_edges_from_the_vacuum_eV": {"r²SCAN+rVV10": {"highest_filled": -7.45, "lowest_empty": -1.85}, "HSE06-D3(BJ)": {"highest_filled": -8.38, "lowest_empty": -1.64}}, "dipole_e_Å": -0.08}, {"state": "the arriving gas", "is": "a molecule of InC₃H₉", "lengths_Å": {"In115–C120": 2.17}, "bonded_neighbours_Å": {"In115": "C116 2.17, C120 2.17, C124 2.17", "C120": "H121 1.09, H122 1.09, H123 1.09, In115 2.17"}, "bader_charges_e": {"In115": 1.19, "C120": -0.28}, "homo_lumo_gap_eV": {"r²SCAN+rVV10": 4.72, "HSE06-D3(BJ)": 5.37}}, {"state": "the adsorbed complex", "is": "a minimum off the path, the lowest that was found with the gas whole and none of the step's bonds parted, which may lie at another site", "energy_eV": -1.12, "lengths_Å": {"In115–C120": 2.22, "In115–O113": 2.26, "C120–H109": 1.98}, "bonded_neighbours_Å": {"H109": "O105 0.98", "O113": "H114 0.96, Zn112 1.83, In115 2.26", "In115": "C116 2.17, C124 2.20, C120 2.22, O113 2.26", "C120": "H123 1.09, H121 1.10, H122 1.10, In115 2.22"}, "bader_charges_e": {"H109": 0.69, "O113": -1.27, "In115": 1.32, "C120": -0.38, "sum over the atoms from the gas": 0.02}, "gap_eV": {"r²SCAN+rVV10": 4.22, "HSE06-D3(BJ)": 4.96}, "dipole_e_Å": -0.15, "other_bonds_since_the_reactants": "O105–Zn112 formed, and O104–Zn112 parted"}, {"state": "the path's start", "is": "a minimum", "energy_eV": -0.8, "lengths_Å": {"H114–C120": 2.99, "In115–O113": 2.38, "O113–H114": 0.96, "In115–C120": 2.18}}, {"state": "the saddle", "is": "a saddle", "energy_eV": -0.2, "lengths_Å": {"H114–C120": 1.48, "In115–O113": 2.32, "O113–H114": 1.18, "In115–C120": 2.44}, "angles_deg": {"O113–H114–C120": 170, "In115–C120–H114": 59, "H114–O113–In115": 64, "C120–In115–O113": 67}, "imaginary_wavenumber_per_cm": 1064, "bonded_neighbours_Å": {"O113": "H114 1.18, Zn112 1.80, In115 2.32", "H114": "O113 1.18, In115 2.09", "In115": "H114 2.09, C116 2.14, C124 2.15, C120 2.44, O113 2.32", "C120": "H123 1.09, H121 1.09, H122 1.10, In115 2.44"}, "bader_charges_e": {"O113": -1.25, "H114": 0.49, "In115": 1.34, "C120": -0.37}, "gap_eV": {"r²SCAN+rVV10": 3.92, "HSE06-D3(BJ)": 4.72}, "dipole_e_Å": 0.08}, {"state": "the path's end", "is": "a minimum", "energy_eV": -1.85, "lengths_Å": {"H114–C120": 1.09, "In115–O113": 2.2, "O113–H114": 2.78, "In115–C120": 3.29}, "bonded_neighbours_Å": {"O113": "H101 1.00, Zn112 1.85, In115 2.20", "H114": "C120 1.09", "In115": "C116 2.12, C124 2.13, O113 2.20", "C120": "H121 1.09, H123 1.09, H122 1.09, H114 1.09"}, "bader_charges_e": {"O113": -1.31, "H114": -0.05, "In115": 1.39, "C120": 0.03}, "gap_eV": {"r²SCAN+rVV10": 5.17, "HSE06-D3(BJ)": 5.96}, "dipole_e_Å": 0.35, "other_bonds_since_the_reactants": "H101–O113 formed, and O97–H101 parted"}, {"state": "the surface after the step", "is": "a minimum", "lengths_Å": {"In115–O113": 2.19}, "bonded_neighbours_Å": {"O113": "H101 1.00, Zn112 1.85, In115 2.19", "In115": "C116 2.12, C124 2.13, O113 2.19"}, "bader_charges_e": {"O113": -1.3, "In115": 1.38}, "gap_eV": {"r²SCAN+rVV10": 5.17, "HSE06-D3(BJ)": 5.95}, "band_edges_from_the_vacuum_eV": {"r²SCAN+rVV10": {"highest_filled": -6.94, "lowest_empty": -1.78}, "HSE06-D3(BJ)": {"highest_filled": -7.47, "lowest_empty": -1.52}}, "dipole_e_Å": 0.25, "other_bonds_since_the_reactants": "H101–O113 formed, and O97–H101 parted"}, {"state": "the leaving gas", "is": "a molecule of CH₄", "lengths_Å": {"H114–C120": 1.09}, "bonded_neighbours_Å": {"H114": "C120 1.09", "C120": "H114 1.09, H121 1.09, H122 1.09, H123 1.09"}, "bader_charges_e": {"H114": 0.0, "C120": 0.05}, "homo_lumo_gap_eV": {"r²SCAN+rVV10": 9.67, "HSE06-D3(BJ)": 10.15}}]}, "structures": {"about": "Positions in Å of the reacting groups and the atoms that hold them, with the vacuum along +z. The slab is periodic in its plane, so two bonded atoms may be printed a cell apart. The minima and saddles are r²SCAN+rVV10's.", "the path's start": "H101 4.58 7.88 14.54; Zn112 2.84 10.51 14.71; O113 3.46 9.31 15.94; H114 3.67 9.68 16.80; In115 1.97 7.51 16.39; C116 3.11 5.96 15.34; H117 3.04 6.01 14.25; H118 2.68 4.99 15.63; H119 4.16 5.95 15.65; C120 2.30 7.66 18.54; H121 3.37 7.67 18.76; H122 1.86 6.81 19.07; H123 1.85 8.57 18.95; C124 0.17 8.47 15.59; H125 0.25 8.77 14.55; H126 -0.64 7.73 15.65; H127 -0.11 9.34 16.19", "the saddle": "H101 4.45 8.33 14.50; Zn112 2.82 10.43 14.59; O113 3.33 8.92 15.43; H114 3.14 8.69 16.57; In115 1.74 7.29 15.87; C116 2.84 5.52 15.40; H117 2.85 5.40 14.31; H118 2.38 4.63 15.84; H119 3.87 5.61 15.76; C120 2.74 8.19 17.90; H121 3.76 8.00 18.25; H122 2.14 7.39 18.38; H123 2.38 9.12 18.35; C124 -0.15 8.30 15.74; H125 -0.28 8.70 14.72; H126 -0.96 7.59 15.94; H127 -0.20 9.13 16.45", "the path's end": "H101 3.99 8.46 14.86; Zn112 2.86 10.40 14.46; O113 3.13 8.77 15.28; H114 2.86 8.07 17.95; In115 1.57 7.22 15.43; C116 2.80 5.49 15.44; H117 3.28 5.43 14.47; H118 2.20 4.59 15.60; H119 3.56 5.58 16.21; C120 2.18 7.56 18.64; H121 2.53 7.73 19.66; H122 2.17 6.49 18.44; H123 1.17 7.97 18.54; C124 -0.09 8.52 15.72; H125 -0.42 8.88 14.74; H126 -0.92 7.99 16.19; H127 0.20 9.37 16.33"}, "notes_on_the_results": {"doubts": ["Off the path, the search met a minimum at -1.40 eV in r²SCAN+rVV10, in which bonds have already changed (In115–C116 parted). So there may be an easier way, and no value counts from it.", "By the path's end, O97–H101 parted too. The equation doesn't show that, and the energies include it.", "The prepared hydroxide is metastable. "]}, "run_times": ["search for the lowest product with the learned potential PET-MAD and D3(BJ), 3 runs (119 to 127 atoms): 494 to 933 s each on 16 vCPUs (AMD EPYC).", "first guesses at the step's saddles with the learned potential PET-MAD and D3(BJ), 3 runs (119 to 127 atoms): 381 to 495 s each on 16 vCPUs (AMD EPYC).", "relaxations with a learned potential, and not DFT, 4 runs (114 to 127 atoms): 19 to 55 s each on one shared H100.", "checks of the proposed structures with the learned potential PET-MAD and D3(BJ), 4 runs (119 to 127 atoms): 53 to 305 s each on 8 vCPUs (AMD EPYC, Intel Xeon).", "search for the step's paths with the learned potential PET-MAD and D3(BJ) (127 atoms): 3,620 s on 16 vCPUs (AMD EPYC).", "searches for saddles and their ends with a learned potential, and not DFT, 3 runs (127 atoms): 22 to 69 s each on one shared H100.", "relaxations with the learned potential PET-MAD and D3(BJ), 2 runs (122 atoms): 46 to 206 s each on 16 vCPUs (Intel Xeon).", "single points of a molecule or a capped cluster in HSE06-D3(BJ), ωB97M-V, r²SCAN+rVV10, in a triple-zeta basis, in PySCF, 3 runs (5 to 23 atoms): 11 to 216 s each on 8 vCPUs (AMD EPYC).", "single points of a molecule or a capped cluster in HSE06-D3(BJ), ωB97M-V, r²SCAN+rVV10, in a triple-zeta basis, in PySCF, 3 runs (31 to 36 atoms): 427 to 432 s each on 16 vCPUs (Intel Xeon)."]}